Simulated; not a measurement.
{"formula": "CuGaS2", "space_group": "I-42d", "property": "the electronic and static permittivities, Born charges and optical vibrations at Γ", "method": {"name": "the dielectric response, starting from the crystal as relaxed in revPBE", "program": "our DFT code", "run_in": "revPBE", "as_run": ["Our DFT code calculated the response to a field and the vibrations at Γ by perturbation theory in revPBE, for the relaxed crystal. The k-mesh may be coarse for the vibrations. It wasn't refined further, since a small error in their forces would change the static permittivity by under 4%."], "by_quantity": ["birefringence: revPBE, of the electrons alone, at long wavelengths; in size", "refractive index: revPBE, of the electrons alone, at long wavelengths"], "in_general": "Perturbation theory gives the electronic permittivity and, except in most magnets, the Born charges. Where it can't take the ground state's functional, another stands in. Harmonic vibrations give the ions' part. Against measurements, r²SCAN's electronic permittivity was typically 5% off (HSE06's 2%), at worst 31% high or 66% low, and the top frequency 3%. Across 120 crystals, r²SCAN's static permittivity was typically 4% off below 20, and 21% above. Our DFT code gives the electrons' response and force constants. A repeat uses VASP. Our own scripts take slopes where runs give only forces or Berry phases, impose symmetry and sum rules, find the modes, and apply Gonze and Lee's formulas.", "caveats": ["In our tests r²SCAN's ε∞ was 7% above measurement in GaAs, but 29% in Cu₂O, whose band edge has d states."]}, "notes": ["Our DFT code calculated the response to a field and the vibrations at Γ by perturbation theory in revPBE, for the relaxed crystal. The k-mesh may be coarse for the vibrations. It wasn't refined further, since a small error in their forces would change the static permittivity by under 4%."], "caution": "Some of these results are doubtful; see the notes after them.", "values": {"electronic_permittivity": 8.85, "static_permittivity": 11.7, "refractive_index": 2.975, "birefringence": 0.009, "lowest_optical_vibration_at_Γ_in_cm⁻¹": 78, "highest_vibration_at_Γ_without_the_longitudinal_shift_in_cm⁻¹": 330, "highest_vibration_at_Γ_with_the_longitudinal_shift_in_cm⁻¹": 357}, "structure": {"cell": {"a": 5.417, "c": 10.72}, "sites": [["Cu", "4a", 0, 0, 0], ["Ga", "4b", 0, 0, 0.5], ["S", "8d", 0.2494, 0.25, 0.125]], "relaxed_in": "revPBE", "starting_structure": "a measured one from the Crystallography Open Database"}, "notes_on_the_results": {"notes": ["Electronic permittivity ε∞, with the ions held: 8.84 in the plane of a and b and 8.89 along c, with a mean of 8.85. Well below the gap and above the vibrations, the mean gives a refractive index of 2.975, and the birefringence is 0.009, with the higher index for a field along c. In revPBE, whose gaps are usually too narrow, the least direct gap is only 0.60 eV, so the index and the figures that follow from it may be too large. In our tests r²SCAN's ε∞ was 7% above measurement in GaAs, but 29% in Cu₂O, whose band edge has d states.", "Born charges in e, as means over directions: Cu +0.82, Ga +2.77, S −1.79 (principal values −2.79, −1.50 and −1.10).", "Static permittivity, with the ions free and the cell held: 11.4 in the plane of a and b and 12.3 along c, with a mean of 11.7. Of the 2.87 that the ions add to the mean, 0.90 comes from the vibration at 301 cm⁻¹ (kinetic energy 66% S and 33% Ga), 0.66 from that at 232 cm⁻¹ (74% S, 15% Cu and 11% Ga) and 0.55 from that at 244 cm⁻¹ (80% S and 13% Cu). The polar vibrations' mean frequency, weighted by what each adds and taken over inverse squares, is 271 cm⁻¹. That leaves out those under 232 cm⁻¹, which together add only 0.09.", "Optical vibrations at Γ, without the longitudinal shift, in cm⁻¹: 78* (×2), 93*, 98, 111* (×2), 155* (×2), 185, 232*, 244* (×2), 273, 282, 301* (×2), 317, 321* (×2), 324, 330*. Those marked * are infrared-active. The lowest one's kinetic energy is 79% Cu and 13% S, and the highest one's 84% S and 16% Ga. With the field that a long polar wave brings, the highest frequency in any direction is 357 cm⁻¹, and that vibration's kinetic energy is 78% S and 22% Ga."], "on_the_method": {"caveats": ["In revPBE, whose gaps are usually too narrow, the least direct gap is only 0.60 eV, so the index and the figures that follow from it may be too large."]}}, "run_times": {"this_calculation": ["Our DFT code, revPBE DFPT Γ-point phonons, permittivity and Born charges with their ground state (8 atoms, 245 k-points, 2,400-point non-uniform k-mesh for the field's response in a reduced basis): 6.3 min on 16 vCPUs (Intel Xeon)."]}}